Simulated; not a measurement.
{"reaction": "NbCl5(NH3) → NbCl5 + NH3", "what": "Loss of NH3 from amminepentachloroniobium as a neutral molecule, in the gas", "ligands": {"NH3": "ammine"}, "about": "Each species is calculated as one uncharged molecule in vacuum, in its lowest form found, whatever its form in a real solid, liquid or vapour. Molecules are chosen to fill series, and some have never been made.", "series": ["Loss of NH3 from MCl5(NH3) as a neutral molecule, in the gas", "Loss of L from NbCl5L as a neutral molecule, in the gas"], "method": {"program": "The DFT code, in Gaussian basis sets, with all electrons and scalar relativity (X2C).", "structures": "Shapes, conformers and spins were searched with the learned potential OrbMol-v2. The lowest few of each spin were then relaxed in PBE0-D3(BJ), which also gave the harmonic vibrations. That used x2c-TZVPPall on C and H, and the energies' basis on other atoms.", "energies": "Single points on those structures, each with a search for lower electronic states, in x2c-TZVPPall (quadruple zeta from K on) with added diffuse functions, and with no counterpoise correction. Open shells are unrestricted, and so is a singlet where that lowers it. Each species has the spin that is lowest in ωB97M-V, which is the main method. ωB97M(2) is a double hybrid.", "CCSD(T)": "On restricted Hartree–Fock orbitals, in x2c-TZVPPall, plus MP2's change on going to x2c-QZVPPall with added diffuse functions. Hf to Hg instead have cc-pwCVTZ-PP and cc-pwCVQZ-PP, with core potentials. The valence is correlated, with any shells just under it, and the rest is frozen. It isn't extrapolated to a complete basis.", "thermal_terms": "An ideal gas at 1 bar, of rigid rotors with PBE0-D3(BJ)'s unscaled harmonic vibrations. The entropy of modes under about 100 cm⁻¹ is damped by Grimme's formula. Only one conformer counts, so entropies and free energies of floppy molecules are rough. All the methods share these terms, and the spin–orbit shift.", "charges_and_bond_orders": "Intrinsic charges and spin populations come from the DFT code's own form of intrinsic atomic orbitals, and bond orders are Wiberg–Mayer indices in similar orbitals.", "spin_orbit_coupling": "Its shift is that of self-consistent two-component PBE0, in a triple-zeta basis with spin–orbit core potentials on heavy atoms. A light degenerate radical has its first-order lowering instead, and a free F, Cl or Br atom has its hydride's shift plus that lowering (an atom's from the DFT code's built-in PBE atom)."}, "check_against_measurements": "This reaction counts as unchecked, as the check had too few cases like it. On 25 measured binding enthalpies of neutral ligands (mostly CO on transition metals, and amines and ethers on group 13), ωB97M-V is off by a mean of 13 kJ/mol (12%), and misses the marks that were set beforehand.", "check_of_the_search": "Of 139 random reactions that were searched again, with 2.5 times the effort and other random starts, 0 of 263 species and 2 of 32 saddles came out over 4 kJ/mol lower. The largest fall in a barrier was 41 kJ/mol (13%). The reaction enthalpies moved by a mean of 0.1 kJ/mol (0.04%). That leaves out 1 whose repeat hadn't ended.", "products_less_reactants": {"enthalpy_at_298_K_kJ_per_mol": {"ωB97M-V": 107.3, "PBE0-D3(BJ)": 104.7, "r²SCAN-D4": 102.9, "ωB97M(2)": 108.9, "CCSD(T)": 107.2}, "agreement": "The 5 values agree on its sign. They span 6 kJ/mol, or 6% of ωB97M-V's.", "its_parts_kJ_per_mol": {"ωB97M-V electronic energy": 117.0, "spin–orbit shift": -0.1, "PBE0-D3(BJ) zero-point energy": -12.1, "heating to 298 K": 2.5}, "PBE0-D3(BJ)_entropy_at_298_K_J_per_mol_K": 133, "ωB97M-V_Gibbs_energy_at_1_bar_kJ_per_mol": {"298 K": 68, "500 K": 40, "700 K": 14}, "D3(BJ)_dispersion's_part_of_PBE0's_value_kJ_per_mol": 13.7}, "the_broken_bond_in_PBE0-D3(BJ)": {"ligand": "NH3", "distances_Å": {"Nb–N": 2.339}, "bond_order": 0.36, "relaxed_force_constant_N_per_m": 109, "ligand's_intrinsic_charge_e": 0.21, "ligand's_Bader_charge_e": 0.13, "electronic_energy_to_part_the_unrelaxed_fragments_kJ_per_mol": 144, "their_relaxation_afterwards_kJ_per_mol": {"the rest": -29, "the ligand": 0}}, "ceilings_on_the_rate": {"method": "A rough ceiling, as no path was searched: the equilibrium constant, times the rate at which the two products would rejoin if every collision of hard spheres 5 Å across did so, and at most kT/h. A barrier to rejoining, a change of spin or the need to line up makes the real rate lower, perhaps by powers of ten. It's the forward rate alone, in the high-pressure limit, so a small molecule at a reactor's pressure can be far slower, and a surface far faster. The rates aren't checked against measurements, and an error of 10 kJ/mol changes one 8-fold at 300 °C. The methods share their entropies, whose error can be tenfold too, and isn't in the spread.", "200 °C": {"log10_of_the_rate_per_s": {"ωB97M-V": 5.1, "PBE0-D3(BJ)": 5.4, "r²SCAN-D4": 5.6, "ωB97M(2)": 4.9, "CCSD(T)": 5.1}, "spread_across_methods_in_powers_of_ten": 0.7, "in_ωB97M-V": {"set_by": "the products' parting", "ΔH_kJ_per_mol": 106, "log10_of_the_prefactor_of_exp(−ΔH/RT)_per_s": 16.8}}, "300 °C": {"log10_of_the_rate_per_s": {"ωB97M-V": 7.1, "PBE0-D3(BJ)": 7.4, "r²SCAN-D4": 7.5, "ωB97M(2)": 7.0, "CCSD(T)": 7.1}, "spread_across_methods_in_powers_of_ten": 0.5, "in_ωB97M-V": {"set_by": "the products' parting", "ΔH_kJ_per_mol": 105, "log10_of_the_prefactor_of_exp(−ΔH/RT)_per_s": 16.7}}, "400 °C": {"log10_of_the_rate_per_s": {"ωB97M-V": 8.5, "PBE0-D3(BJ)": 8.7, "r²SCAN-D4": 8.9, "ωB97M(2)": 8.4, "CCSD(T)": 8.6}, "spread_across_methods_in_powers_of_ten": 0.5, "in_ωB97M-V": {"set_by": "the products' parting", "ΔH_kJ_per_mol": 103, "log10_of_the_prefactor_of_exp(−ΔH/RT)_per_s": 16.6}}}, "species": [{"species": "NbCl5(NH3)", "name": "amminepentachloroniobium", "formula": "H3Cl5NNb", "spin": "singlet", "starts_relaxed": {"by the learned potential": 32, "by DFT, until clearly higher": 1}, "in_PBE0-D3(BJ)": {"bonds_to_the_centre": [{"ligand": "Cl", "count": 4, "distances_Å": {"Nb–Cl": 2.328}, "bond_order": 0.91, "relaxed_force_constant_N_per_m": 191, "ligand's_intrinsic_charge_e": -0.33}, {"ligand": "Cl", "count": 1, "distances_Å": {"Nb–Cl": 2.262}, "bond_order": 1.08, "relaxed_force_constant_N_per_m": 263, "ligand's_intrinsic_charge_e": -0.23}, {"ligand": "NH3", "count": 1, "distances_Å": {"Nb–N": 2.339}, "bond_order": 0.36, "relaxed_force_constant_N_per_m": 109, "ligand's_intrinsic_charge_e": 0.21}], "angles_degrees": {"Cl–Nb–Cl": [89, 98, 163], "Cl–Nb–N": [81, 82, 83, 179]}, "centre's_charge_e": {"intrinsic": 1.31, "Bader": 2.5}, "dipole_moment_D": 4.0, "highest_filled_level_eV": -8.49, "orbital_gap_eV": 4.61, "zero_point_energy_kJ_per_mol": 120.3, "entropy_at_298_K_J_per_mol_K": 454, "strongest_harmonic_infrared_bands_[cm⁻¹,km/mol]": [[379, 424], [424, 135], [662, 53], [1225, 205], [3623, 55]], "atoms_Å": "Nb 0.000 0.000 0.000; Cl 1.166 -1.528 -1.313; Cl -1.567 -1.664 0.449; Cl 1.232 -0.182 1.889; Cl 1.191 1.722 -1.016; Cl -1.544 1.573 0.750; N -1.236 0.204 -1.974; H -0.617 0.176 -2.775; H -1.740 1.084 -1.984; H -1.905 -0.553 -2.054"}}, {"species": "NbCl5", "name": "niobium pentachloride", "formula": "Cl5Nb", "spin": "singlet", "starts_relaxed": {"by the learned potential": 16, "by DFT, until clearly higher": 3}, "in_PBE0-D3(BJ)": {"bonds_to_the_centre": [{"ligand": "Cl", "count": 3, "distances_Å": {"Nb–Cl": 2.263}, "bond_order": 1.06, "relaxed_force_constant_N_per_m": 229, "ligand's_intrinsic_charge_e": -0.23}, {"ligand": "Cl", "count": 2, "distances_Å": {"Nb–Cl": 2.312}, "bond_order": 0.95, "relaxed_force_constant_N_per_m": 216, "ligand's_intrinsic_charge_e": -0.3}], "angles_degrees": {"Cl–Nb–Cl": [90, 120, 180]}, "centre's_charge_e": {"intrinsic": 1.28, "Bader": 2.43}, "dipole_moment_D": 0.0, "highest_filled_level_eV": -9.15, "orbital_gap_eV": 4.86, "zero_point_energy_kJ_per_mol": 17.7, "entropy_at_298_K_J_per_mol_K": 394, "strongest_harmonic_infrared_bands_[cm⁻¹,km/mol]": [[146, 7], [176, 6], [404, 246], [438, 264]], "atoms_Å": "Nb 0.000 0.000 0.000; Cl -1.418 -1.744 0.259; Cl -1.399 1.328 1.274; Cl 1.399 -1.327 -1.276; Cl -0.253 1.413 -1.749; Cl 1.671 0.332 1.489"}}, {"species": "NH3", "name": "ammonia", "formula": "H3N", "smiles": "N", "spin": "singlet"}], "run_times": ["search over shapes, conformers and spins, with the learned potential OrbMol-v2, 3 runs (4 to 10 atoms): 11 to 71 s each on 4 vCPUs (AMD EPYC).", "PBE0-D3(BJ) relaxations and vibrations, in the DFT code (10 atoms): 366 s on 8 vCPUs (AMD EPYC).", "single points in four functionals, with PBE0's charges and bond orders, in the DFT code (10 atoms): 116 s on 8 vCPUs (AMD EPYC).", "PBE0-D3(BJ) relaxations and vibrations, in the DFT code, 2 runs (4 to 6 atoms): 7 to 376 s each on 4 vCPUs (AMD EPYC).", "single points in four functionals, with PBE0's charges and bond orders, in the DFT code, 2 runs (4 to 6 atoms): 15 to 69 s each on 4 vCPUs (AMD EPYC).", "PBE0 single points without and with spin–orbit coupling, in the DFT code, 3 runs (4 to 10 atoms): 3 to 30 s each on 4 vCPUs (AMD EPYC).", "CCSD(T) in a triple-zeta basis, and MP2 in a quadruple-zeta one, in the DFT code, 2 runs (6 to 10 atoms): 39 to 196 s each on 16 vCPUs (AMD EPYC).", "CCSD(T) in a triple-zeta basis, and MP2 in a quadruple-zeta one, in the DFT code (4 atoms): 3 s on 4 vCPUs (AMD EPYC).", "PBE0-D3(BJ) single points of the two unrelaxed fragments, in the DFT code (6 atoms): 19 s on 4 vCPUs (AMD EPYC)."]}